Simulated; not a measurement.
{"title": "A matched pair for the selective deposition of Ru: Ru(EtCp)₂, with no inhibitor, on oxidised Cu and on SiOCH", "precursor": "Ru(EtCp)₂ [bis(ethylcyclopentadienyl)ruthenium]", "co-reactant": "H₂ [hydrogen]", "series": ["Selective deposition: Ru(EtCp)₂ [bis(ethylcyclopentadienyl)ruthenium], with no inhibitor, on two surfaces. The first is each member in turn, and the second is methylated amorphous SiO₂ (a model of SiOCH), with 2.8 Si–CH₃ and 1.4 OH per nm²"], "method": "Plane-wave PAW DFT, on periodic slabs. Learned potentials quenched any glass and proposed the poses and paths, and r²SCAN+rVV10 refined the lowest, so it gives the structures, bond lengths and charges. The other functionals' energies are single points on those structures, with hybrids only where the slab has a gap. A lower pose or path may exist, and only a few sorts of first reaction were searched.", "known_errors": "Such calculations failed our test of whether they predict a measured selectivity. A kinetic rule, which we fixed beforehand, turned their energies into a call of growth on one surface, on the other, or with no selectivity. It was right for 22 of 50 published cases (44%), where always saying “no selectivity” is right for 25. Of the 25 selective cases it got 6 and had 3 backwards, and it called 9 of the other 25 selective. Where all the functionals agreed it was right for 19 of 38. On 24 further cases it got 11, as does that same guess. This tests the slabs, the energies and that rule together, and says nothing of any one energy's accuracy. The simpler comparisons of rates that are given here weren't tested themselves, and neither they nor the methods' agreement should be read as a forecast of whether or where a film grows. Each surface is one small, ideal patch, which is taken to stay as it is. A rate is that of the most reactive site that was found, however scarce, so a face with few such sites can seem as reactive as one with many. Steps, grain boundaries, dirt, later reactions, the precursor's decomposition in the gas and the growth of nuclei are left out, so a ratio of first steps' rates isn't a film's selectivity. This method's transition states missed our check against measurements: r²SCAN+rVV10 put 18 of 19, mostly of small molecules on silicon and metals, lower against the gas than experiments do, and was off by 0.38 eV on average (76% of their mean size, or 3.7 decades in a rate at 250 °C), and rev-vdW-DF2 by 0.30 eV (59%). A second check judged r²SCAN+rVV10's mean errors by pass marks that we fixed beforehand. Its measurements are mostly of small molecules, and its desorptions mostly of weakly bound ones, near 200 K. The 55 free-energy barriers to desorption from metals were 22% off, mostly too high, which passes, but is no better than guessing one value for all (rev-vdW-DF2 was 30% off, mostly too low, and misses). Without Au and Ag r²SCAN+rVV10's error is 32%, which would miss. The 31 on bare oxides and graphite were 18% off, which passes (rev-vdW-DF2 was 29% off, and misses). The 20 prefactors of desorption were 1.5 decades off, mostly too high, which only just passes, but is no better than guessing one value for all. The 16 free-energy barriers to a first reaction on metals were 26% off, mostly too low, which misses (rev-vdW-DF2 was 26% off, mostly too low, and misses). The 14 free-energy barriers to a layer's decomposition on metals were 51% off, mostly too high, which misses, and is no better than guessing one value for all (rev-vdW-DF2 was 50% off, and misses). The worst was four times too high, in a perfect layer that left its fragments no free site, and 3 more layers gave no value. The 10 chances that a precursor reacts at a collision were 4.2 decades off, too high in 8, which misses, and is no better than guessing one value for all (rev-vdW-DF2 was 4.0 decades off, too high in 8, and misses). About half of those references are our estimates from the dose that saturates a face, whereas the calculation is for its best site. The 12 chances that H₂ or CH₄ reacts at a collision with a metal were 1.6 decades off, too high in 12, which passes (rev-vdW-DF2 was 1.0 decades off, too high in 10, and passes). The 43 full layers' densities were 27% off, which misses. On metals the outcome was right for 42 of 43 molecules that react on heating, and 18 of 27 that leave whole, which misses. Another 5 of its slowest cases hadn't ended. No rate was checked for a precursor of Mo, Ru or Hf, on a native oxide, or for any precursor on a layer. The SiOCH slab may not be in its lowest form. ", "definitions": "Energies are electronic ones, in eV, with no zero-point term. A binding energy, a top and a reaction energy count from the surface and the molecule apart, and are negative where they lie lower. A reaction's top is its highest saddle, or what stands in for one, and its products may lie higher still. Its barrier is that top above the whole molecule's bound state, as it's given. No barrier was searched between that state and the gas or a path's start, so the desorption barrier is taken as the binding's size. A reaction's values are those of the site where its path was followed, and its product may lie lower at another. A table of the fastest reaction's rates takes each method's own fastest at each temperature. A star marks what is bound to the surface, and ·H a molecule or ligand that has taken up a hydrogen.", "rates": {"about": "Rates are by transition-state theory, from each named method's energies on r²SCAN+rVV10's structures, with a value for each temperature. The spread is the range of the methods' logarithms. rev-vdW-DF2 and optB88-vdW are close kin, so their agreement shows little. Gases are ideal, with their translation, rigid rotation, symmetry number and spin. Calculated vibrations are r²SCAN+rVV10's harmonic ones, of the whole molecule and of the surface's light atoms that it engages. A small imaginary one counts as real, and any under 50 cm⁻¹ is raised to that. Estimated vibrations come from a rule of ours, which turns a gas's rigid motions into soft vibrations and is fitted to calculated ones, so their prefactors are only typical ones. On 919 calculated states, most of them outside that fit, it misses the free energy's thermal part by 12% on average (about 13-fold in a rate at 280 °C), and by far more with bulky ligands, so it's shifted to match a like calculated state where there is one. Every site is taken to cover 0.2 nm², to match the calculated one, to ignore its neighbours and to trap each molecule that strikes it while it's empty. Desorption follows from that by detailed balance. “At once” marks a constant over kT/h, about 10¹³ s⁻¹, where this theory fails and no spread is given. A reaction's rate is how fast an unreacted site is converted for good, if that were its only reaction. A product can fall back until its by-product leaves, or until a further step uses it up, which is assumed to take a second. Only the time that a site spends unreacted is counted, so a rate can exceed that step's. The rate includes the wait for a molecule, so it can't exceed the collisions, and methods that all reach that limit may still differ on the barrier. Tunnelling, other conformers and a weakly bound molecule's free gliding are left out, so the spread isn't the whole error. These are single steps on an ideal face, and not rates of growth.", "celsius": [150, 250, 350], "pressures_Pa": {"precursor": 10, "co-reactant": 100}}, "surfaces": {"oxidised Cu": {"is": "Cu₂O(100) with 5.6 bridging OH per nm² (a model of copper's native oxide)", "note": "A real native oxide is disordered, can have Cu(II) at its top, and has the metal beneath it. This slab has none of those, and no Cu that lacks a bond.", "slab's_band_edges_from_the_vacuum_eV": {"r²SCAN+rVV10": {"highest_filled": -4.16, "lowest_empty": -3.0}, "HSE06-D3(BJ)": {"highest_filled": -4.9, "lowest_empty": -2.51}}}, "SiOCH": {"is": "methylated amorphous SiO₂ (a model of SiOCH), with 2.8 Si–CH₃ and 1.4 OH per nm²", "note": "This is one patch of 1.5 nm² of one glass, whose sites differ from each other and from other patches'. It has strained small rings, and hollows about 5 Å deep. Its methyls are all on top, where a real low-k film also has them inside, and often pores.", "slab's_band_edges_from_the_vacuum_eV": {"r²SCAN+rVV10": {"highest_filled": -7.73, "lowest_empty": -1.43}, "HSE06-D3(BJ)": {"highest_filled": -8.57, "lowest_empty": -1.24}}}}, "precursor_on_the_clean_surfaces": {"oxidised Cu": {"cell": "1.43 nm², 120 atoms before the gas, 1×1 k-points and 540 eV", "whole_molecule": {"held_by": "no bond or hydrogen bond, going by distances", "shortest_distances_Å": {"its H to the face's Cu": 2.47}, "bader_charge_of_the_bound_molecule_e": 0.0, "binding_energy_eV": {"r²SCAN+rVV10": -1.11, "rev-vdW-DF2": -0.87, "optB88-vdW": -1.17, "HSE06-D3(BJ)": -1.25, "spread": "0.38 eV (34%)"}, "vibrations": "calculated", "desorption": {"log10_prefactor_per_second_at_250_C": 17.7, "log10_rate_constant_per_second": {"r²SCAN+rVV10": [5.6, 8.0, 9.5], "rev-vdW-DF2": [8.5, 10.3, 11.5], "optB88-vdW": [5.0, 7.4, 9.1], "HSE06-D3(BJ)": [4.0, 6.6, 8.4], "spread": [4.5, 3.7, 3.1]}}}, "fastest_reaction_by_r²SCAN+rVV10_at_250_C": {"equation": "Ru(EtCp)₂ → C₁₄H₁₇Ru* + H*, by C–H scission, and then H₂O leaves to the gas, taking the face's OH with it", "doubts": ["Some of these results are doubtful; see the notes after them."], "sort": "scission of one of its C–H bonds", "lengths_at_its_top_Å": {"C–H, parting": 1.35, "H–O, forming": 1.3, "C–Cu, forming": 1.96}, "barrier_eV": {"r²SCAN+rVV10": 1.62, "rev-vdW-DF2": 1.57, "optB88-vdW": 1.66, "HSE06-D3(BJ)": 1.69, "spread": "0.12 eV (7%)"}, "top_eV": {"r²SCAN+rVV10": 0.51, "rev-vdW-DF2": 0.7, "optB88-vdW": 0.49, "HSE06-D3(BJ)": 0.45, "spread": "0.25 eV (49%)"}, "reaction_energy_with_the_by_product_in_the_gas_eV": {"r²SCAN+rVV10": -0.49, "rev-vdW-DF2": -0.3, "optB88-vdW": -0.46, "HSE06-D3(BJ)": -0.64, "spread": "0.34 eV (69%)"}, "desorption_barrier_of_the_by_product_eV": {"r²SCAN+rVV10": 0.57, "rev-vdW-DF2": 0.44, "optB88-vdW": 0.49, "HSE06-D3(BJ)": 0.45, "spread": "0.13 eV (23%)"}, "vibrations": "calculated", "log10_prefactor_per_second_at_250_C": 13.5, "notes_on_the_results": {"doubts": ["Its by-product was taken away and the rest relaxed. A short scan of any bond that held it met nothing harder than the reaction itself, but no saddle was searched for, so the rate is an upper limit.", "Its reaction energy is that of a lower form of the product, to which no way was calculated."]}}, "log10_rate_of_the_fastest_reaction_per_site_per_second": {"r²SCAN+rVV10": [-5.7, -4.7, -4.0], "rev-vdW-DF2": [-8.0, -6.5, -5.5], "optB88-vdW": [-5.5, -4.5, -3.8], "HSE06-D3(BJ)": [-5.3, -4.0, -3.4], "spread": [2.7, 2.5, 2.1]}, "other_reactions": [{"equation": "O–H* + Ru(EtCp)₂ → O–Ru(EtCp)* + EtCpH", "r²SCAN+rVV10": {"top_eV": 1.04, "reaction_energy_with_the_by_product_in_the_gas_eV": 1.41, "the_same_with_the_product_settled_to_a_lower_form_which_the_rates_do_not_use_eV": 1.22}}, {"equation": "Ru(EtCp)₂ → Ru(EtCp)* + EtCp*", "doubts": ["Some of these results are doubtful; see the notes after them."], "r²SCAN+rVV10": {"top_eV": 2.1, "reaction_energy_eV": 1.58}, "notes_on_the_results": {"doubts": ["At 250 °C its product mostly falls back.", "Its saddle is very loose, or another motion's."]}}]}, "SiOCH": {"cell": "1.45 nm², 109 atoms before the gas, 1×1 k-points and 540 eV", "whole_molecule": {"held_by": "no bond or hydrogen bond, going by distances", "shortest_distances_Å": {"its C to the face's H": 2.1}, "bader_charge_of_the_bound_molecule_e": 0.03, "binding_energy_eV": {"r²SCAN+rVV10": -0.84, "rev-vdW-DF2": -0.77, "optB88-vdW": -1.1, "HSE06-D3(BJ)": -0.97, "ωB97M-V": -0.9, "spread": "0.33 eV (39%)"}, "vibrations": "calculated", "desorption": {"log10_prefactor_per_second_at_250_C": 17.3, "log10_rate_constant_per_second": {"r²SCAN+rVV10": [8.6, 10.3, 11.4], "rev-vdW-DF2": [9.3, 10.9, 11.9], "optB88-vdW": [5.5, 7.8, 9.3], "HSE06-D3(BJ)": [7.0, 9.0, 10.3], "ωB97M-V": [7.8, 9.6, 10.8], "spread": [3.8, 3.1, 2.6]}}}, "fastest_reaction_by_r²SCAN+rVV10_at_250_C": {"equation": "O–H* + Ru(EtCp)₂ → O–Ru(EtCp)* + EtCpH", "doubts": ["Some of these results are doubtful; see the notes after them."], "sort": "exchange of its EtCp with the face's O–H", "lengths_at_its_top_Å": {"O–H, parting": 1.24, "H–C, forming": 1.35, "Ru–O, forming": 2.17}, "barrier_eV": {"r²SCAN+rVV10": 2.02, "rev-vdW-DF2": 1.98, "optB88-vdW": 1.91, "HSE06-D3(BJ)": 2.21, "ωB97M-V": 2.35, "spread": "0.44 eV (22%)"}, "top_eV": {"r²SCAN+rVV10": 1.18, "rev-vdW-DF2": 1.2, "optB88-vdW": 0.81, "HSE06-D3(BJ)": 1.24, "ωB97M-V": 1.44, "spread": "0.63 eV (53%)"}, "reaction_energy_with_the_by_product_in_the_gas_eV": {"r²SCAN+rVV10": 1.98, "rev-vdW-DF2": 1.89, "optB88-vdW": 1.57, "HSE06-D3(BJ)": 1.96, "ωB97M-V": 2.02, "spread": "0.45 eV (23%)"}, "desorption_barrier_of_the_by_product_eV": {"r²SCAN+rVV10": 1.73, "rev-vdW-DF2": 1.62, "optB88-vdW": 1.71, "HSE06-D3(BJ)": 1.57, "ωB97M-V": 1.57, "spread": "0.16 eV (9%)"}, "vibrations": "calculated", "log10_prefactor_per_second_at_250_C": 12.2, "notes_on_the_results": {"doubts": ["A stretch of its way has no located saddle, and a higher one may lie there."]}}, "log10_rate_of_the_fastest_reaction_per_site_per_second": {"r²SCAN+rVV10": [-18.6, -14.5, -11.5], "rev-vdW-DF2": [-17.8, -13.6, -10.9], "optB88-vdW": [-13.9, -10.6, -8.3], "HSE06-D3(BJ)": [-18.7, -14.3, -11.4], "ωB97M-V": [-19.5, -15.1, -12.5], "spread": [5.6, 4.5, 4.2]}}}, "co_reactant_on_the_clean_surface": {"oxidised Cu": {"cell": "1.43 nm², 120 atoms before the gas, 1×1 k-points and 540 eV", "whole_molecule": {"held_by": "no bond or hydrogen bond, going by distances", "shortest_distances_Å": {"its H to the face's Cu": 3.04}, "bader_charge_of_the_bound_molecule_e": -0.01, "binding_energy_eV": {"r²SCAN+rVV10": -0.09, "rev-vdW-DF2": -0.07, "optB88-vdW": -0.09, "HSE06-D3(BJ)": -0.1, "spread": "0.03 eV"}, "vibrations": "calculated", "desorption": {"log10_prefactor_per_second_at_250_C": 12.2, "log10_rate_constant_per_second": {"r²SCAN+rVV10": [12.2, 12.3, 12.2], "rev-vdW-DF2": [12.5, 12.4, 12.4], "optB88-vdW": [12.2, 12.2, 12.2], "HSE06-D3(BJ)": [12.1, 12.1, 12.1], "spread": [0.4, 0.3, 0.3]}}}, "fastest_reaction_by_r²SCAN+rVV10_at_250_C": {"equation": "OH* + H₂ → H* + H₂O", "sort": "condensation of its H–H with the face's O–H group", "lengths_at_its_top_Å": {"H–H, parting": 0.88, "H–O, forming": 1.52, "Cu–H, forming": 1.6}, "barrier_eV": {"r²SCAN+rVV10": 1.02, "rev-vdW-DF2": 1.06, "optB88-vdW": 1.12, "HSE06-D3(BJ)": 1.07, "spread": "0.10 eV (10%)"}, "reaction_energy_with_the_by_product_in_the_gas_eV": {"r²SCAN+rVV10": 0.1, "rev-vdW-DF2": 0.08, "optB88-vdW": 0.18, "HSE06-D3(BJ)": 0.02, "spread": "0.16 eV (160%)"}, "desorption_barrier_of_the_by_product_eV": "The products lie under 0.1 eV higher apart than where the path ended, which may be a strained state.", "vibrations": "calculated", "log10_prefactor_per_second_at_250_C": 10.5}, "log10_rate_of_the_fastest_reaction_per_site_per_second": {"r²SCAN+rVV10": [-7.4, -5.2, -3.7], "rev-vdW-DF2": [-8.1, -5.8, -4.2], "optB88-vdW": [-8.5, -6.1, -4.4], "HSE06-D3(BJ)": [-7.8, -5.5, -4.0], "spread": [1.1, 0.9, 0.7]}, "other_reactions": [{"equation": "H₂ → H* + H*", "doubts": ["Some of these results are doubtful; see the notes after them."], "notes_on_the_results": {"doubts": ["At 250 °C its product mostly falls back.", "A stretch of its way has no located saddle, and a higher one may lie there.", "A path with a saddle 0.29 eV lower was passed over, for its poorer product or its other stages."]}}]}}, "co_reactant_on_what_the_precursor_leaves_at_250_C": {"oxidised Cu": {"the_fragment": "It's the product of Ru(EtCp)₂ → C₁₄H₁₇Ru* + H*, by C–H scission, and then H₂O leaves to the gas, taking the face's OH with it. The fragment is taken as given. By r²SCAN+rVV10 at 250 °C and 10 Pa it forms at 10^-4.7 s⁻¹ for each site. That first reaction has doubts of its own. An atom that is called the face's may be the fragment's.", "cell": "1.43 nm², 150 atoms before the gas, 1×1 k-points and 540 eV", "whole_molecule": {"held_by": "no bond or hydrogen bond, going by distances", "shortest_distances_Å": {"its H to the face's O": 2.5}, "bader_charge_of_the_bound_molecule_e": 0.0, "binding_energy_eV": {"r²SCAN+rVV10": -0.1, "rev-vdW-DF2": -0.1, "optB88-vdW": -0.13, "HSE06-D3(BJ)": -0.13, "spread": "0.03 eV (30%)"}, "vibrations": "calculated", "desorption": {"log10_rate_constant_per_second": {"r²SCAN+rVV10": ["at once", "at once", 13.1], "rev-vdW-DF2": ["at once", "at once", 13.1], "optB88-vdW": [12.7, 12.8, 12.8], "HSE06-D3(BJ)": [12.7, 12.8, 12.8], "spread": [null, null, 0.3]}}}, "fastest_reaction_by_r²SCAN+rVV10_at_250_C": {"equation": "Ru(EtCp)(C₇H₈)* + H₂ → RuH(C₇H₈)* + EtCpH", "doubts": ["Some of these results are doubtful; see the notes after them."], "sort": "transfer of its hydrogen to the fragment's EtCp", "lengths_at_its_top_Å": {"H–H, parting": 2.01, "H–C, forming": 1.59, "Ru–H, forming": 1.59}, "reaction_energy_with_the_by_product_in_the_gas_eV": {"r²SCAN+rVV10": 2.47, "rev-vdW-DF2": 2.43, "optB88-vdW": 2.52, "HSE06-D3(BJ)": 2.79, "spread": "0.36 eV (15%)"}, "desorption_barrier_of_the_by_product_eV": {"r²SCAN+rVV10": 0.83, "rev-vdW-DF2": 0.82, "optB88-vdW": 0.95, "HSE06-D3(BJ)": 1.1, "spread": "0.28 eV (34%)"}, "vibrations": "calculated", "log10_prefactor_per_second_at_250_C": 11.1, "notes_on_the_results": {"doubts": ["Bonds changed as its surface was relaxed, so that may differ from its description."]}}}, "SiOCH": {"the_fragment": "It's the product of O–H* + Ru(EtCp)₂ → O–Ru(EtCp)* + EtCpH. The fragment is taken as given. By r²SCAN+rVV10 at 250 °C and 10 Pa it forms at 10^-14.5 s⁻¹ for each site. That first reaction has doubts of its own. An atom that is called the face's may be the fragment's.", "cell": "1.45 nm², 125 atoms before the gas, 1×1 k-points and 540 eV", "whole_molecule": {"held_by": "2 bonds between its H and the face's Ru", "shortest_distances_Å": {"its H to the face's Ru": 1.72}, "its_most_stretched_bond": "H–H, by 15%", "bader_charge_of_the_bound_molecule_e": -0.03, "binding_energy_eV": {"r²SCAN+rVV10": -0.53, "rev-vdW-DF2": -0.43, "optB88-vdW": -0.41, "HSE06-D3(BJ)": -0.53, "ωB97M-V": -0.49, "spread": "0.12 eV (23%)"}, "vibrations": "calculated", "desorption": {"log10_prefactor_per_second_at_250_C": 15.3, "log10_rate_constant_per_second": {"r²SCAN+rVV10": [10.1, 11.1, 11.8], "rev-vdW-DF2": [11.3, 12.1, 12.6], "optB88-vdW": [11.5, 12.2, 12.7], "HSE06-D3(BJ)": [10.1, 11.1, 11.8], "ωB97M-V": [10.6, 11.5, 12.1], "spread": [1.4, 1.1, 0.9]}}}, "fastest_reaction_by_r²SCAN+rVV10_at_250_C": {"equation": "Ru(EtCp)* + H₂ → RuH* + EtCpH", "doubts": ["Some of these results are doubtful; see the notes after them."], "sort": "transfer of its hydrogen to the fragment's EtCp", "lengths_at_its_top_Å": {"H–H, parting": 2.02, "H–C, forming": 1.5, "Ru–H, forming": 1.54}, "reaction_energy_with_the_by_product_in_the_gas_eV": {"r²SCAN+rVV10": 3.14, "rev-vdW-DF2": 3.48, "optB88-vdW": 3.49, "HSE06-D3(BJ)": 3.05, "ωB97M-V": 3.08, "spread": "0.44 eV (14%)"}, "the_same_with_the_product_settled_to_a_lower_form_which_the_rates_do_not_use_eV": {"r²SCAN+rVV10": 3.03, "rev-vdW-DF2": 3.35, "optB88-vdW": 3.36, "HSE06-D3(BJ)": 2.93, "ωB97M-V": 2.91, "spread": "0.45 eV (15%)"}, "desorption_barrier_of_the_by_product_eV": {"r²SCAN+rVV10": 3.23, "rev-vdW-DF2": 3.51, "optB88-vdW": 3.51, "HSE06-D3(BJ)": 3.06, "ωB97M-V": 2.91, "spread": "0.60 eV (19%)"}, "vibrations": "calculated", "log10_prefactor_per_second_at_250_C": 13.3, "notes_on_the_results": {"doubts": ["By r²SCAN+rVV10 at 250 °C its product mostly falls back, so its rate rests on the assumed further step, and would be higher if that is quicker.", "Another proposed path, which might be lower, came to nothing in DFT.", "The total spin changes on its way, and that crossing wasn't calculated."]}}, "other_reactions": [{"equation": "Ru(EtCp)* + H₂ → RuH(EtCp)* + H*, with that H on an atom that held the fragment", "doubts": ["Some of these results are doubtful; see the notes after them."], "r²SCAN+rVV10": {"reaction_energy_eV": 0.22}, "notes_on_the_results": {"doubts": ["At 250 °C its product mostly falls back.", "Its reaction energy is that of a lower form of the product, to which no way was calculated."]}}]}}, "comparison": {"about": "These are calculated steps on ideal slabs, and no forecast of whether or where a film grows, even where the methods agree. A rule that we built on such steps called 22 of 50 published cases of selective deposition rightly (44%), where always saying “no selectivity” gets 25. What follows comes from the same states as the rates above. The precursor's uptake is how often an empty site gains it for at least a second. Where the bound molecule stays that long, every collision is assumed to count, less any that a calculated saddle before that state turns back. Otherwise it's the collisions times the chance of its likeliest reaction that leaves its central atom there. It has a range where a product can fall back or carry that atom off, or where the whole molecule, if it ignored its neighbours, would fill most sites but leaves within a second, as the further step that uses that state up takes a second or no time. Where r²SCAN+rVV10 has a by-product leave within that second, its calculated exit is the further step, and gives no range.", "log10_of_the_precursor's_uptake_on_oxidised Cu_over_that_on_SiOCH": {"r²SCAN+rVV10": ["9.0 to 12.9", 9.8, 7.6], "rev-vdW-DF2": ["6.9 to 9.8", 7.1, 5.4], "optB88-vdW": ["4.8 to 8.5", 6.1, 4.5], "HSE06-D3(BJ)": ["10.4 to 22.8", 10.2, 8.0], "spread": [14.3, 4.1, 3.5]}, "at_250_C": "By r²SCAN+rVV10, on oxidised Cu the precursor is taken up by reacting (Ru(EtCp)₂ → C₁₄H₁₇Ru* + H*, by C–H scission, and then H₂O leaves to the gas, taking the face's OH with it), at about 10^-5 s⁻¹. On oxidised Cu part of that reaction's way has no calculated top, so the rate may be too high. On SiOCH the precursor is taken up by reacting (O–H* + Ru(EtCp)₂ → O–Ru(EtCp)* + EtCpH), at under 10^-10 s⁻¹. On SiOCH part of that reaction's way has no calculated top, so the rate may be too high. Its calculated uptake is at least tenfold faster on oxidised Cu by all 4 methods. It's under 10^-4 s⁻¹ on both by all 4 methods."}, "run_times": {"about": "Measured hours of all the calculations that this pair draws on, most of which other records share. A card is a GPU.", "programs": ["dft", "dft", "PET-MAD-S 1.6.0", "dft-python", "simple-dftd3 1.7"], "r²SCAN+rVV10": {"core_hours": 828.0, "card_hours": 0.04}, "rev-vdW-DF2": {"core_hours": 30.68}, "optB88-vdW": {"core_hours": 31.87}, "HSE06-D3(BJ)": {"core_hours": 75.08, "card_hours": 0.32}, "ωB97M-V": {"core_hours": 32.08, "card_hours": 0.28}, "searches, and other runs": {"core_hours": 313.64, "card_hours": 0.28}}}